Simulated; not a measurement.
{"step": "CH3Cl* → CH3* + Cl*", "face": "RuAl(100)", "about": "Part of a network of reactions for the thermal atomic layer deposition of RuAl on itself. The slab was cut from the crystal at rev-vdW-DF2's lattice (a = 2.993 Å), and is 8.8 Å thick, with its lowest 57% of atoms held and Al outermost. In rev-vdW-DF2 it had the lowest surface energy of 8 endings of 5 low-index faces that aren't polar, each in its smallest cell, at chemical potentials midway between those of the film's equilibria with its two neighbouring solids. In rev-vdW-DF2's tests of this slab with Cl, CO and an adatom, a finer k-mesh than the energies' moved an energy of adsorption by up to 0.02 eV (0.9%), a wider cell (where the site was the same) by 0.02 eV (0.9%), and more held layers by 0.02 eV (1.2%), where the percentages are of those energies' mean size.", "method": "Plane-wave PAW DFT in our DFT code. rev-vdW-DF2 made the structures and vibrations, from starts that learned potentials proposed, and r²SCAN+rVV10, optB88-vdW and RPBE are single points on those structures. optB88-vdW is close kin to rev-vdW-DF2, so their agreement shows little, and RPBE has no dispersion, so it binds large fragments too weakly. A star marks what is adsorbed. Each fragment is alone in its cell on a clean face, where a film that grows is crowded and rough. Energies are electronic, with no zero-point energy unless they say so. The slab is Al48Ru36, with its lowest 48 atoms held, in a cell of 1.07 nm² by 27.5 Å, with a dipole correction. Its k-mesh is 2×2 shifted for structures and 3×3 for energies, which are extrapolated from a Gaussian smearing of 0.2 eV. Each energy had a search for lower electronic states. rev-vdW-DF2's also tested for a magnet, and the other methods have spin only where it found one. Wavenumbers are with the slab held still, so by the reduced mass the stretch of a bond to one of its atoms is too low, by up to about half where that atom is much the lighter. Reactants and products are each at their lowest found, and apart, from runs that aren't among those timed here. Free molecules and solids were relaxed in rev-vdW-DF2 too, in cells and meshes of their own, and each method has one cutoff for them and the slab. Atoms count as bonded within 1.22 times the sum of their covalent radii plus 0.1 Å, and hollows of different stacking aren't told apart.", "search": "The learned potential PET-MAD began 18 scans and 40 guesses with the bonds half made, and refined the lowest, which it also tried at 24 other places. Another learned potential climbed from 32 copies of the lowest tops. DFT tried 3 of the lowest paths, and a lower one may exist. Moves between sites and conformers are taken to be faster than the step. One calculator jumped between all these structures, which is the likely cause of any warning on its trajectory's energy.", "known_errors": ["Against 15 barriers of small molecules on Ru, Rh, Ir and NiAl, derived from measurements (three are those of functionals that match molecular beams, one of them RPBE), the mean absolute error was 0.41 eV (46% of the mean size) in rev-vdW-DF2, 0.50 (55%) in r²SCAN+rVV10, 0.35 (39%) in optB88-vdW and 0.16 (18%) in RPBE. On average rev-vdW-DF2 put the 7 from the gas 0.56 eV (77%) too low, the 5 splittings on the surface 0.29 eV (31%) too low and the 3 recombinations 0.28 eV (22%) too high. In rev-vdW-DF2, 29 differences between them of over 0.2 eV (0.87 on average) were 58% off, and 86% had the right sign. So rev-vdW-DF2 missed our pass mark (0.2 eV and 25%, with differences under 50% off and 85% right in sign). RPBE met it. Trends between faces are barely tested. No measured case had a halogen, a precursor or a large ligand, or was on Mo or a silicide.", "A random 162 steps were searched again on PET-MAD alone, about three times as hard and from another seed. In rev-vdW-DF2 its top was over 0.1 eV lower (about 14% of a typical barrier) in 24, and that much higher in 11. Only 10 of the lower ones were converged saddles that lead to the products, and those were at most 0.5 eV lower.", "As a test of the program alone, VASP made r²SCAN+rVV10 single points on the same structures for 1099 steps of smaller fragments without spin. Its barriers differed from our DFT code's by a mean 0.004 eV (0.6% of their mean size), and by at most 0.03."], "outcome": "The top is a saddle that was converged on DFT's forces, with a negative curvature along its mode. DFT relaxations from its two sides gave the structures before and after it. Those could stop at 0.05 eV/Å, so either may be a shelf and no true minimum.", "top_above_the_reactants_eV": {"rev-vdW-DF2": 0.32, "r²SCAN+rVV10": 0.35, "optB88-vdW": 0.26, "RPBE": 0.32, "range": "0.09 eV, 29% of their mean size (0.09 eV without RPBE)"}, "top_above_the_free_molecule_eV": {"rev-vdW-DF2": -0.05, "r²SCAN+rVV10": -0.05, "optB88-vdW": -0.15, "RPBE": 0.36, "range": "0.51 eV, 334% of their mean size (0.10 eV without RPBE)", "signs": "differ, but only by RPBE's"}, "reaction_energy_eV": {"rev-vdW-DF2": -2.3, "r²SCAN+rVV10": -2.25, "optB88-vdW": -2.43, "RPBE": -2.35, "range": "0.18 eV, 8% of their mean size (0.18 eV without RPBE)", "signs": "agree"}, "rates": {"about": "By transition-state theory, at kT/h over the highest in free energy of the top and the two sides, with no tunnelling, diffusion or count of equivalent paths. Where two fragments meet, a constant is per site, and is to be multiplied by both coverages. The adsorbate's atoms vibrate harmonically on a rigid slab, with imaginary modes and those under 50 cm⁻¹ raised to that, which understates the entropy of what is loosely bound.", "°C": [200, 300, 400], "forward": {"rev-vdW-DF2_zero_point_change_to_the_top_eV": -0.1, "rev-vdW-DF2_prefactor_over_the_top_at_300_°C_per_s": "6.8e+12", "log10_rate_constant_per_s": {"rev-vdW-DF2": [10.3, 10.8, 11.2], "r²SCAN+rVV10": [10.0, 10.6, 11.0], "optB88-vdW": [11.0, 11.4, 11.7], "RPBE": [10.4, 10.9, 11.2], "range": [1.0, 0.8, 0.7], "range_without_RPBE": [1.0, 0.8, 0.7]}}, "backward": {"rev-vdW-DF2_zero_point_change_to_the_top_eV": -0.03, "rev-vdW-DF2_prefactor_over_the_top_at_300_°C_per_s": "1.7e+13", "log10_rate_constant_per_s": {"rev-vdW-DF2": [-14.5, -9.6, -6.2], "r²SCAN+rVV10": [-14.3, -9.4, -6.0], "optB88-vdW": [-15.2, -10.2, -6.7], "RPBE": [-15.0, -10.1, -6.6], "range": [0.9, 0.8, 0.7], "range_without_RPBE": [0.9, 0.8, 0.7]}}, "from_the_gas": {"about": "Of an ideal gas that is trapped at every collision, and then either leaves or takes this step, on 15 sites a nm².", "collisions_per_site_and_s_at_10_Pa": [11000.0, 10000.0, 9500.0], "log10_chance_per_collision": {"rev-vdW-DF2": [-0.9, -0.9, -0.8], "r²SCAN+rVV10": [-0.8, -0.8, -0.8], "optB88-vdW": [-0.2, -0.3, -0.3], "RPBE": [-5.2, -4.4, -3.8], "range": [5.0, 4.1, 3.5], "range_without_RPBE": [0.7, 0.6, 0.5]}}}, "in_rev-vdW-DF2": {"apart": {"CH3Cl*": "Cl to 1 Al", "CH3*": "C to 1 Al", "Cl*": "Cl to 1 Al"}, "along_the_path": {"before": {"eV_against_the_top_on_the_structures_mesh": -0.32, "parting_C1–Cl5_Å": 1.81, "bonded": "Cl to 1 Al"}, "top": {"eV_against_the_top_on_the_structures_mesh": 0.0, "parting_C1–Cl5_Å": 2.27, "bonded": "Cl to 1 Al"}, "after": {"eV_against_the_top_on_the_structures_mesh": -2.44, "parting_C1–Cl5_Å": 3.68, "bonded": "C to 1 Al; Cl to 1 Al"}}, "at_the_top": {"bonds_to_the_slab_Å": {"Cl5–Al(s)": [2.33]}, "own_bonds_Å": {"C1–H2": 1.09, "C1–H3": 1.09, "C1–H4": 1.09}, "bader_charge_e": -0.58, "bader_charges_e": {"C1": -0.04, "H2": 0.05, "H3": 0.03, "H4": 0.03, "Cl5": -0.65}, "work_function_eV": {"clean": 3.36, "with_it": 3.52}, "moment_of_the_cell_μB": 0.48, "largest_move_of_a_slab_atom_Å": 0.15, "wavenumbers_cm-1": "295i 39 51 62 85 95 205 580 626 910 1368 1371 2999 3157 3170", "structure_Å": "C1 0.00 0.00 3.48; H2 0.26 0.15 4.52; H3 0.45 -0.86 2.98; H4 -1.00 0.29 3.16; Cl5 1.19 1.64 2.46; Al(s) 1.03 1.42 0.15"}}, "notes": ["No barrier was sought between the gas and its adsorbed state."], "run_times": ["a search for a fragment's poses with the learned potential PET-MAD (89 atoms): 181 s on 16 vCPUs (AMD EPYC).", "a search for a step's saddles with the learned potential PET-MAD (89 atoms): 544 s on 16 vCPUs (AMD EPYC).", "rev-vdW-DF2 search for a saddle and its ends in our DFT code, with the learned potential PET-MAD choosing the steps, 3 runs (89 atoms): 545 to 4,715 s each on 16 vCPUs (AMD EPYC).", "rev-vdW-DF2 relaxation of a slab in our DFT code (84 atoms): 28 s on 16 vCPUs (AMD EPYC).", "rev-vdW-DF2 single point on a slab in our DFT code, with a search for lower electronic states, 4 runs (84 to 89 atoms): 16 to 461 s each on 16 vCPUs (AMD EPYC).", "r²SCAN+rVV10 single point on a slab in our DFT code, with a search for lower electronic states, 3 runs (84 to 89 atoms): 105 to 450 s each on 16 vCPUs (AMD EPYC).", "optB88-vdW single point on a slab in our DFT code, with a search for lower electronic states, 3 runs (84 to 89 atoms): 30 to 338 s each on 16 vCPUs (AMD EPYC).", "RPBE single point on a slab in our DFT code, with a search for lower electronic states, 3 runs (84 to 89 atoms): 25 to 239 s each on 16 vCPUs (AMD EPYC).", "searches for saddles and their ends with a learned potential, and not DFT (89 atoms): 47 s on one shared H100.", "rev-vdW-DF2 force constants of an adsorbate by finite differences in our DFT code, 2 runs (89 atoms): 503 to 907 s each on 16 vCPUs (AMD EPYC)."]}